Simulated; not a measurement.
{"formula": "LaFeP", "space_group": "P4/nmm", "property": "magnetic ground state among collinear orders", "method": {"name": "r²SCAN+rVV10", "program": "dft", "known_error": "On metals of V to Ni other than oxides and halides in our tests, it told rightly whether a magnet has a net moment or is an antiferromagnet in 82 of 96, made strong magnets' net moments 14% too large on average, and gave moments to 13 of 22 that have no magnetic order. Its competing phases and elements may have used any of our builds. Put on one zero, their energies agreed within 0.13 meV per atom in nine of ten, but about one magnetic run in fifty ended in another state."}, "notes": ["The moments are spins alone, and a site's is that within a sphere whose radius is about 0.4 of its atom's shortest bond.", "Plain r²SCAN's moments in the antiferromagnetic metals that we tested were about right where the measured ones are large, but 1 to 2 μB too high where those are about 2 μB or less. Plain r²SCAN also gives moments, small or large, to many metals that have no magnetic order.", "In square sheets of Fe in tetrahedra, r²SCAN gives moments that are too large, and often a gap. Real crystals with such sheets are mostly metals, with smaller moments or, as in FeSe and LiFeAs, no magnetic order."], "caution": "Some of these results are doubtful; see the notes after them.", "values": {"magnetic_order": "antiferromagnetic", "kind_of_order_is_decided_in_this_method": true, "net_moment_μB_per_formula_unit": 0.0, "site_moments_μB": {"Fe": [0.87, -0.87]}, "list_of_orders": [{"order": "the ground state's order (spins opposed in all of the Fe–Fe pairs at 2.69 Å and none at 8.38 Å)", "energy_meV_per_magnetic_atom": -2.6}, {"order": "spins opposed in all of the Fe–Fe pairs at 2.69 Å and half at 8.38 Å (0.6 μB on Fe)", "energy_meV_per_magnetic_atom": -1.9}, {"order": "spins opposed in all of the Fe–Fe pairs at 2.69 Å and all at 8.38 Å (0.5 μB on Fe)", "energy_meV_per_magnetic_atom": -1.5}, {"order": "no moments", "energy_meV_per_magnetic_atom": 0}]}, "structure": {"origin_choice": 2, "cell": {"a": 3.827, "c": 8.367}, "sites": [["La", "2c", 0.25, 0.25, 0.2908], ["Fe", "2a", 0.75, 0.25, 0], ["P", "2c", 0.25, 0.25, 0.8648]], "relaxed_in": "r²SCAN+rVV10", "starting_structure": "a calculated one from the Alexandria database"}, "ground_state": {"method": "r²SCAN+rVV10", "program": "dft", "energy_above_hull_meV_per_atom": 318}, "notes_on_the_results": {"notes": ["By their coarse meshes of k-points, the list's energies can be several meV off.", "Spins are opposed in all of the Fe–Fe pairs at 2.71 Å and in none at 3.83 Å. The spins form alternating (100) layers, 1.9 Å apart. DFT often gives a metal weak moments that the real one lacks, so this one's may not be real.", "This is the lowest state found from 17 collinear starts. The list's distances and energies, per Fe, are from rougher runs with fewer k-points, on the structure relaxed from parallel spins. With the two compared states relaxed and with the full k-points, this state lies 63 meV per Fe below parallel spins."]}}